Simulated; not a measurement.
{"formula": "Zr3N4", "space_group": "Pnma", "property": "spin–orbit splittings at the band edges", "method": {"name": "r²SCAN with spin–orbit coupling", "program": "dft", "known_error": "In our tests on 11 semiconductors with no atom heavier than tellurium, r²SCAN's split-off energies were typically 5% under the measured ones (in Carrier and Wei, arXiv:cond-mat/0403409), while its gaps are usually too narrow, and its spin splittings have had only one test against measurement (Sakano et al., arXiv:1205.3005)."}, "notes": ["The bands, and so the gap, were made self-consistent with spin–orbit coupling, with no atom moved.", "The crystal has an inversion, which with time reversal keeps every level twofold, so no band's spins are split.", "Coordinates of k are in the reciprocal axes of the conventional cell.", "The remaining notes are on the crystal's structure and ground state.", "The gap in r²SCAN is typically 20 to 30% too narrow, by our tests."], "values": {"r²SCAN_gap_without_the_coupling_eV": 1.42, "r²SCAN_gap_with_the_coupling_eV": 1.41, "valence_top_at": "Γ", "conduction_bottom_at": "near k = (0.25, 0, 0.35)", "valence_spin_splitting_meV": 0, "valence_spin_splitting_coefficient_α_eV_Å": 0, "conduction_spin_splitting_meV": 0, "conduction_spin_splitting_coefficient_α_eV_Å": 0}, "measured": ["Measured: band gap 1.8 eV (optical absorption)."], "structure": {"cell": {"a": 9.798, "b": 3.282, "c": 10.818}, "sites": [["Zr", "4c", 0.0691, 0.25, 0.1249], ["Zr", "4c", 0.1069, 0.25, 0.5936], ["Zr", "4c", 0.2308, 0.25, 0.8529], ["N", "4c", 0.0059, 0.25, 0.7745], ["N", "4c", 0.2625, 0.25, 0.2151], ["N", "4c", 0.3568, 0.25, 0.4818], ["N", "4c", 0.397, 0.25, 0.9723]], "relaxed_in": "r²SCAN", "starting_structure": "a calculated one from the Materials Project"}, "ground_state": {"method": "r²SCAN", "program": "dft", "energy_above_hull_meV_per_atom": 0, "magnetic_order": "none"}, "notes_on_the_results": {"notes": ["Without the coupling, neither edge is a threefold level that lies clear of the other bands, so no split-off energy is given."]}, "run_times": {"this_property": ["r²SCAN+SOC single point with band energies (28 atoms, 32 k-points, with a search for the band edges): 15 min on 16 vCPUs (Intel Xeon)."]}}